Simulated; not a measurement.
{"formula": "CsHg2F8", "space_group": "Immm", "property": "relaxed structure and formation energy", "method": {"name": "r²SCAN", "program": "our DFT code", "known_error": "On oxides and halides in our tests, it missed measured formation enthalpies by 0.07 eV per atom and volumes by 1% on average. Its competing phases and elements may have used any of our builds. Put on one zero, their energies agreed within 0.13 meV per atom in nine of ten, but about one magnetic run in fifty ended in another state."}, "notes": ["A learned potential took the relaxation's first steps, and DFT finished it. No distortion of lower symmetry was looked for, except any that an order of spins or orbitals brings, so the crystal may be unstable against one.", "The values with spin–orbit coupling rest on a further run, with no atom moved and the spins started along c. All the others leave it out. In our tests on six compounds, our DFT code and VASP differed by 0.01 eV per atom on average in the coupling's effect on the formation energy.", "The hull is built from a list of measured and predicted phases of these elements, in the same method. Most of those were relaxed by a learned potential and then loosely by DFT, which in a few left the potential's cell as it was.", "The states at the Fermi level are averaged over about 0.1 eV.", "A label such as F1 counts that element's sites, in the structure's order.", "The formation energy is relative to bcc Cs, solid Hg and F₂ molecules.", "Without a U, r²SCAN can turn an insulating oxide or halide with moments into a metal.", "r²SCAN can give a metal moments that are too large, or that the real one lacks, and can choose the wrong order."], "caution": "Some of these results are doubtful; see the notes after them.", "structure": {"cell": {"a": 5.063, "b": 6.335, "c": 13.766}, "sites": [["Cs", "2a", 0, 0, 0], ["Hg", "4j", 0.5, 0, 0.2653], ["F", "4j", 0.5, 0, 0.1216], ["F", "4j", 0.5, 0, 0.4078], ["F", "8l", 0, 0.1852, 0.2317]], "relaxed_in": "r²SCAN", "before_relaxation": {"source": "a guess, made by putting other elements into another crystal's structure, and relaxing or resizing it with learned potentials", "space_group": "C2", "cell": {"a": 15.284, "b": 5.747, "c": 5.751, "beta": 111.92}, "sites": [["Cs", "2a", 0, 0, 0], ["Hg", "4c", 0.2491, 0.5268, 0.2474], ["F", "4c", 0.1447, 0.3609, 0.2916], ["F", "4c", 0.1466, 0.1918, 0.7978], ["F", "4c", 0.1647, 0.7098, 0.9659], ["F", "4c", 0.1666, 0.8472, 0.4679]]}}, "values": {"formation_energy_eV_per_atom": -1.55, "energy_above_hull_meV_per_atom": 0, "cohesive_energy_eV_per_atom": 2.34, "band_gap_eV": 0.0, "states_at_fermi_level_per_eV_per_atom": 0.2, "unenhanced_sommerfeld_coefficient_mJ_per_K2_per_mol_of_atoms": 0.48, "density_g_per_cm3": 5.16, "volume_Å3_per_atom": 20.07, "magnetic_order": "antiferromagnetic", "kind_of_order_is_decided_in_this_method": false, "net_moment_μB_per_formula_unit": 0.0, "formation_energy_with_spin_orbit_eV_per_atom": -1.569, "band_gap_with_spin_orbit_eV": 0.0, "states_at_fermi_level_with_spin_orbit_per_eV_per_atom": 0.21, "dimensions_of_bonding": 3, "is_polar": false, "nearest_neighbours_Å": {"Hg–F": 1.96, "Cs–F": 3.03}, "neighbours": {"Cs": "12 F (4 at 3.03, 4 at 3.40 and 4 at 3.41 Å)", "Hg": "4 F (1 at 1.96, 1 at 1.98 and 2 at 1.99 Å) [HgF₄ square]", "F1": "1 Hg at 1.98 Å and 2 Cs at 3.03 Å", "F2": "1 Hg at 1.96 Å and 2 Cs at 3.41 Å", "F3": "1 Hg at 1.99 Å and 1 Cs at 3.40 Å"}, "lowest_mixture_of_other_formulas": [{"formula": "CsHgF4", "space_group": "C2/c", "share_of_atoms": 0.545, "formation_energy_eV_per_atom": -1.927, "structure_is_from": "Alexandria"}, {"formula": "HgF4", "space_group": "P2_1/c", "share_of_atoms": 0.455, "formation_energy_eV_per_atom": -1.067, "structure_is_from": "our own calculations"}], "energy_above_that_mixture_meV_per_atom": -14}, "notes_on_the_results": {"notes": ["The crystal's relaxation moved far from the starting structure.", "The crystal's relaxation began in space group C2 with 11 atoms in the primitive cell, and ended within 0.03 Å of the higher symmetry of space group Immm.", "Another structure of this formula, one built by analogy with a form of CaHg₂F₈, in space group C2/m, is level with the crystal, and has nearly the same volume.", "The magnetic order is undecided, since the lowest states are too close to rank with confidence.", "Its Fermi level lies about 0.4 eV above a gap of about 1.4 eV, with 2 electrons between them for every 22 atoms."]}, "run_times": {"relaxation_and_ground_state": ["The learned potential PET-MAD, first guess at the structure, which DFT may not use (11 atoms): 13 s on 4 vCPUs (AMD EPYC).", "Our DFT code, r²SCAN single point, 7 runs (11 atoms): from 15 s (100 k-points, light settings) to 33 s (100 k-points, spin-polarised, light settings) on 4 vCPUs (Intel Xeon), summing to 2.9 min.", "Our DFT code, r²SCAN single point, 14 runs (spin-polarised, light settings): from 7 s (22 atoms, 36 k-points) to 54 s (22 atoms, 50 k-points) on 16 vCPUs, summing to 3.9 min.", "Our DFT code, r²SCAN relaxation, 9 runs: from 22 s (11 atoms, 200 k-points, 8 steps) to 2.6 min (22 atoms, 240 k-points, spin-polarised, 2 steps) on 16 vCPUs, summing to 9.4 min.", "Our DFT code, r²SCAN single point with band energies (22 atoms, 240 k-points, bands at 322 k-points, spin-polarised): 85 s on 16 vCPUs (Intel Xeon).", "Our DFT code, r²SCAN single point with density of states (22 atoms, 60 k-points, 480-point k-mesh for the density of states, spin-polarised): 58 s on 16 vCPUs (Intel Xeon).", "Our DFT code, r²SCAN+SOC single point with density of states (22 atoms, 60 k-points, 480-point k-mesh for the density of states): 3.6 min on 16 vCPUs (AMD EPYC).", "Together these used 5.3 vCPU-hours."]}}